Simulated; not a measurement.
{"formula": "Ag2MgGaF7", "space_group": "Imma", "property": "Seebeck coefficient against doping and temperature", "of": {"carriers": "holes"}, "method": {"name": "Boltzmann equation at a constant relaxation time, on HSE06's bands with spin–orbit coupling, as our own script fitted them to its levels and r²SCAN's", "program": "The DFT code and BoltzTraP2 26.3.1", "known_error": "In our only tests with gaps over 1 eV in r²SCAN, on three oxides and TiCoSb, whose gaps reach 2.2 eV, it fell short of all 14 measured coefficients, typically by a third."}, "notes": ["BoltzTraP2 interpolated the bands from 85 k-points that symmetry leaves distinct, and misses further points near the edges by about 1 meV.", "Each mass is that of one parabolic band with as many holes and the same conductivity or Seebeck coefficient.", "The values without an axis are for grains of all orientations side by side.", "While one sign of carrier conducts, the coefficient depends on how the relaxation time changes with energy, and not on its length. The second set of values has scattering in proportion to the density of states, which in doped crystals missed measurements by more, nearly always falling short, and sometimes had the wrong sign.", "Doping only moves the Fermi level in the static crystal's bands, which is crude at 10²¹ per cm³. Phonon drag and polarons are left out, and whether the crystal can be so doped or so heated isn't calculated.", "The remaining notes are on the crystal's structure and ground state.", "r²SCAN puts Cu's and Ag's filled d levels too high, so such a compound's gap is typically 1 to 2 eV too narrow, and can close."], "caution": "Some of these results are doubtful; see the notes after them.", "values": {"net_doping_per_cm3": [1e+18, 1e+19, 1e+20, 1e+21], "seebeck_coefficient_microvolt_per_K": {"300 K": [827, 629, 431, 234], "600 K": [860, 661, 463, 262], "900 K": [877, 679, 480, 280]}, "seebeck_coefficient_with_scattering_by_density_of_states_microvolt_per_K": {"300 K": [841, 643, 445, 257], "600 K": [886, 688, 489, 289], "900 K": [904, 705, 507, 307]}, "seebeck_coefficient_by_axis_microvolt_per_K": {"a": {"300 K": [846, 648, 450, 256], "600 K": [883, 685, 486, 286], "900 K": [906, 708, 510, 310]}, "b": {"300 K": [802, 603, 405, 206], "600 K": [833, 634, 436, 235], "900 K": [846, 648, 449, 248]}, "c": {"300 K": [851, 653, 454, 257], "600 K": [859, 661, 462, 260], "900 K": [857, 658, 459, 257]}}, "conductivity_over_relaxation_time_1e18_per_ohm_m_s": {"300 K": [0.00064, 0.0064, 0.063, 0.59], "600 K": [0.00047, 0.0047, 0.047, 0.46], "900 K": [0.0004, 0.004, 0.039, 0.38]}, "conductivity_over_relaxation_time_by_axis_1e18_per_ohm_m_s": {"a": {"300 K": [0.00068, 0.0068, 0.068, 0.65], "600 K": [0.00059, 0.0059, 0.059, 0.59], "900 K": [0.00056, 0.0056, 0.056, 0.56]}, "b": {"300 K": [0.00086, 0.0086, 0.085, 0.77], "600 K": [0.00052, 0.0052, 0.051, 0.48], "900 K": [0.00038, 0.0038, 0.038, 0.36]}, "c": {"300 K": [0.00037, 0.0037, 0.037, 0.36], "600 K": [0.0003, 0.003, 0.03, 0.3], "900 K": [0.00024, 0.0024, 0.024, 0.24]}}, "fermi_level_below_the_valence_band_top_eV": {"300 K": [-0.2, -0.15, -0.09, -0.02], "600 K": [-0.44, -0.33, -0.21, -0.08], "900 K": [-0.69, -0.51, -0.33, -0.15]}, "conductivity_mass_in_electron_masses": {"300 K": [44, 44, 44, 48], "600 K": [60, 60, 60, 62], "900 K": [71, 71, 72, 73]}, "seebeck_mass_in_electron_masses": {"300 K": [13, 13, 13, 13], "600 K": [8.5, 8.5, 8.5, 8.1], "900 K": [6.5, 6.5, 6.5, 6.2]}, "highest_power_factor_over_relaxation_time_1e10_W_per_m_K2_s": {"300 K": 3.3, "600 K": 3.1, "900 K": 3.0}, "doping_at_that_power_factor_per_cm3": {"300 K": 1e+21, "600 K": 1e+21, "900 K": 1e+21}, "seebeck_coefficient_at_that_power_factor_microvolt_per_K": {"300 K": 234, "600 K": 262, "900 K": 280}, "gap_of_these_bands_eV": 3.74}, "structure": {"cell": {"a": 7.255, "b": 10.188, "c": 7.671}, "sites": [["Ag", "4a", 0, 0, 0], ["Ag", "4c", 0.25, 0.25, 0.25], ["Mg", "4d", 0.25, 0.25, 0.75], ["Ga", "4b", 0, 0, 0.5], ["F", "4e", 0, 0.25, 0.8454], ["F", "8h", 0, 0.0919, 0.2831], ["F", "16j", 0.1882, 0.1141, 0.5744]], "relaxed_in": "r²SCAN", "starting_structure": "a calculated one from the Materials Cloud three-dimensional crystals database, as copied in the data set Massive Atomic Diversity"}, "ground_state": {"method": "r²SCAN", "program": "dft", "energy_above_hull_meV_per_atom": 0, "magnetic_order": "none"}, "notes_on_the_results": {"notes": ["The holes are so heavy that they may hop rather than move in bands, which the calculation assumes.", "The bands are r²SCAN's, corrected by a fit to HSE06's own levels at 36 k-points. Near the edges the fit misses a point that is left out of it by about 1 meV, on average.", "The bands have a gap of 3.74 eV, against a gap of 2.15 eV in r²SCAN with spin–orbit coupling.", "Within 0.3 eV of their top, the valence bands have maxima at the zone-boundary point k = (0.5, 0, 0.5) (one valley) and at Γ (one valley, 0.21 eV lower). Here k is in the reciprocal axes of the conventional cell. Valleys with a barrier of under 15 meV between them count as one.", "The highest power factor is sought among the dopings of 10¹⁷ to 10²¹ per cm³ that give the coefficient the carriers' own sign, and leave the Fermi level within 0.5 eV of the gap. At 300, 600 and 900 K it is still rising at one of those limits."]}, "run_times": {"this_property": ["r²SCAN+SOC single point with band energies, 4 runs (22 atoms, 45 k-points): from 17 s (bands at 6 k-points) to 51 s (bands at 71 k-points) on 16 vCPUs (AMD EPYC), summing to 2.0 min.", "Gaussian-process model of a hybrid's correction to the bands, 3 runs: 1 to 2 s each on 4 vCPUs (AMD EPYC), summing to 5 s.", "HSE06+SOC single point with band energies, 5 runs (22 atoms, 16 k-points, bands at 6 k-points, light settings): 61 to 85 s each on 32 vCPUs (AMD EPYC), summing to 6.2 min.", "BoltzTraP2, band interpolation and Boltzmann transport (22 atoms, 17 bands, 85 irreducible k-points): 6 s on 4 vCPUs (AMD EPYC).", "BoltzTraP2, band interpolation and search for valleys (22 atoms, 17 bands, 85 irreducible k-points): 2 s on 4 vCPUs (AMD EPYC).", "Together these used 3.9 vCPU-hours."]}}